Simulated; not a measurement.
{"formula": "TlCeSn2Br8", "space_group": "P2/m", "property": "orbital make-up of the electronic states", "method": {"name": "r²SCAN+U (U = 1 eV on Ce), with Löwdin's projections of the states", "program": "dft", "known_error": "We haven't tested it with a U on an f shell, and without a U another choice of orbitals often changes a share by 10 to 60% of itself, and typically moves a centre by 0.1 eV, or by 0.3 for an early metal's d and 0.7 for a metal's p."}, "notes": ["The DFT code projects the states on free atoms' orbitals, made orthogonal by Löwdin's method, and our own script averages over energy, so counts and shares are approximate.", "A shell's centre is the mean energy of the middle 80% of its filled states, over all its element's atoms, and its marks are the means around their 10% and 90% points. Its count includes its share of the bonds, so a formally empty shell has one too.", "Energies are from the valence-band top, and states are counted down to −12 eV, or −17 for Tl 6s, Tl 6p, Ce 5d, Sn 5s, Sn 5p and Br 4p. A shell may have gaps between its marks, so its centre is a mean and needn't be a level. Weight in a distant band can pull a mark far out, and the centre too.", "The U lowers the filled states of the shell that it acts on and raises the empty ones, so these figures depend on its size.", "The shares of the highest filled and the lowest empty state are means over any states that are degenerate with them. Those within 0.3 eV can differ, since a flatter band nearby can outweigh that state.", "The rest of the states lies in shells that aren't named, such as most elements' outer s, or in no orbital, as between the atoms. Most metals' empty p shells aren't projected on, so their neighbours' counts and shares take in part of that weight.", "The d shell of Ce is wide enough to take in part of the neighbours' states, so its weight in the filled states can be too high.", "These states are calculated without spin–orbit coupling, which would split Br 4p, Ce 4f, Sn 5p and Tl 6p.", "The remaining notes are on the crystal's structure and ground state.", "In our tests on UO₂, CeO₂ and CeF₃, the gap in r²SCAN+U was about 1 to 3 eV too narrow (against the measured gaps in Chen and Kaltsoyannis, J. Phys. Chem. C 126, 11426, 2022; Lukens et al., Chemical Science, 2023; and Itoh et al., Journal of Luminescence, 2009).", "r²SCAN+U can choose the wrong magnetic order, or give one to a crystal that really has none."], "caution": "The crystal's structure or ground state is in some doubt; see the notes after the results.", "structure": {"cell": {"a": 6.883, "b": 9.083, "c": 7.229, "beta": 90.95}, "sites": [["Tl", "1a", 0, 0, 0], ["Ce", "1b", 0, 0.5, 0], ["Sn", "2l", 0.5, 0.2443, 0.5], ["Br", "2m", 0.2708, 0, 0.6299], ["Br", "2n", 0.2412, 0.5, 0.6675], ["Br", "4o", 0.2546, 0.2727, 0.1574]], "relaxed_in": "r²SCAN+U (U = 1 eV on Ce)", "starting_structure": "a calculated one from the Alexandria database"}, "values": {"filled_shells": {"Tl 6s": {"electrons_per_atom": 2.0, "centre_eV": -3.71, "lower_mark_eV": -5.0, "upper_mark_eV": -0.7}, "Tl 6p": {"electrons_per_atom": 0.8, "centre_eV": null, "lower_mark_eV": null, "upper_mark_eV": -1.7}, "Ce 5d": {"electrons_per_atom": 1.6, "centre_eV": null, "lower_mark_eV": null, "upper_mark_eV": -1.4}, "Ce 4f": {"electrons_per_atom": 1.2, "centre_eV": -0.11, "lower_mark_eV": -1.5, "upper_mark_eV": 0.0}, "Sn 5s": {"electrons_per_atom": 2.0, "centre_eV": -5.2, "lower_mark_eV": -7.0, "upper_mark_eV": -0.5}, "Sn 5p": {"electrons_per_atom": 1.4, "centre_eV": null, "lower_mark_eV": null, "upper_mark_eV": -2.3}, "Br 4p": {"electrons_per_atom": 5.4, "centre_eV": -2.23, "lower_mark_eV": -3.7, "upper_mark_eV": -1.1}}, "shares_within_0.3_eV_of_the_valence_band_top_percent": {"Ce 4f": 82, "Br 4p": 12, "Sn 5s": 4, "Tl 6s": 2}, "shares_within_0.3_eV_of_the_conduction_band_bottom_percent": {"Ce 4f": 95, "Br 4p": 3, "Sn 5p": 2, "the rest": 1}, "shares_of_the_highest_filled_state_percent": {"Ce 4f": 100}, "shares_of_the_lowest_empty_state_percent": {"Ce 4f": 94, "Sn 5p": 4, "Br 4p": 1, "the rest": 1}, "other_spins_edge_below_the_valence_band_top_eV": 0.14, "other_spins_edge_above_the_conduction_band_bottom_eV": 0.48, "top_and_bottom_have_opposite_spins": false}, "ground_state": {"method": "r²SCAN+U", "program": "dft", "energy_above_hull_meV_per_atom": 56, "magnetic_order": "ferromagnetic", "kind_of_order_is_decided_in_this_method": false}, "notes_on_the_results": {"notes": ["Part of Tl 6p lies far down, among the s bands, which pull its lower mark down to −14.5 eV, and can pull its centre too, which comes out at −4.49 eV, so neither is given as a value.", "Part of Ce 5d lies far down, among the s bands, which pull its lower mark down to −13.8 eV, and can pull its centre too, which comes out at −3.73 eV, so neither is given as a value.", "Part of Sn 5p lies far down, among the s bands, which pull its lower mark down to −13.7 eV, and can pull its centre too, which comes out at −4.14 eV, so neither is given as a value.", "The remaining notes are on the crystal's structure and ground state.", "The magnetic order is undecided, since the lowest states are too close to rank with confidence.", "The electrons with a U may settle in several states, and this is the lowest that a search found in this cell."]}, "run_times": {"this_property": ["r²SCAN+U single point with density of states (12 atoms, 48 k-points, 384-point k-mesh for the density of states, spin-polarised): 2.0 min on 16 vCPUs (Intel Xeon)."]}}